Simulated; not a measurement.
{"material": "amorphous Si₂₉Ge₂₁Se₃₉Te₁₁", "family": "infrared chalcogenide glasses", "design": {"base": "Se", "second": "Ge", "second_percent": 21, "third": "Te", "third_percent": 11, "fourth": "Si", "fourth_percent": 29}, "nominal_atomic_percent": {"Ge": 21.0, "Se": 39.0, "Si": 29.0, "Te": 11.0}, "method": "One cell of this glass, which learned potentials quenched from the melt and DFT then relaxed. One cell's values scatter about the glass's. The melts were cooled under a load, which was chosen to bring six trial glasses near their measured densities. So fast a quench leaves more disorder than a real glass has, and the composition may really crystallise or unmix. VASP then calculated the cells in r²SCAN+rVV10 at one k-point, without spin. A cell counts as relaxed if no force is over 0.15 eV/Å. A learned potential proposes how the ions follow a strain or a field, and directions in which it slides are pinned. That can leave one cell's modulus a fifth too high. The moduli are Voigt's averages, an upper bound. Neighbours are counted within 0.4 Å of the sum of their covalent radii but not across four-membered rings, and their means are over the atoms. The mean bond length averages each kind of bond's median. The formation energy is from the elements' crystals and molecules, whose runs had their own cutoff and k-meshes, with no correction. The electrons' responses are plain r²SCAN's. The spectrum is of independent electrons on a finer mesh, with the empty bands raised by HSE06's shift. Tauc's line is fitted where α is 100,000 to 400,000 per cm. The index is at 1550 nm, from that spectrum alone. The index leaves out the defects' absorption, below the Tauc gap or under 0.25 eV in r²SCAN. A nearly gapless cell's index can be a fifth from the others'.", "check_against_measurements": {"summary": "Against measurements on chalcogenide films and glasses, this method's mean error, and its root-mean-square error in a change, were: density 3% low and 4% (32 cases, and 1 with no value); Young's modulus 14% low and 20% (32 cases); index 7% high and 11% (18 cases); dielectric constant κ 4% high and 24% (8 cases, and 2 with no value); Tauc gap 22% low and 29% (27 cases). Over amorphous materials of all sorts, they were 1% high and 2% for 50 bond lengths, and 1% high and 13% for 53 coordination numbers. Between like materials the Tauc gap did no better than predicting no change. There were too few cases to judge dielectric constant κ. No formation energy or thermal conductivity was compared.", "properties": {"density": {"bar": "met", "least_change_taken_as_resolved": "10%"}, "Young's modulus": {"bar": "missed, with an error in a change of 20%, against a bar of 13% and 44% for predicting no change", "least_change_taken_as_resolved": "22%"}, "refractive index": {"bar": "missed, with an error in a change of 11%, against a bar of 3.5% and 22% for predicting no change", "least_change_taken_as_resolved": "13%"}, "mean bond length": {"bar": "missed, with an error in a change of 2.7% among films, against a bar of 2% and 22% for predicting no change", "least_change_taken_as_resolved": "4%"}, "mean coordination number": {"bar": "missed, with an error in a change of 13% (15% among films), against a bar of 10% and 69% for predicting no change", "least_change_taken_as_resolved": "17%"}}, "failed": {"Tauc gap, between like materials": "an error in a change of 29%, against a bar of 9% and 24% for predicting no change"}}, "atoms_in_the_cell": {"Ge": 21, "Se": 39, "Si": 29, "Te": 11}, "density_g_per_cm3": 3.847, "youngs_modulus_gpa": 26.803, "mean_coordination": 2.96, "mean_bond_length_angstrom": 2.404, "formation_energy_ev_per_atom": -0.154, "static_dielectric_constant": 10.419, "refractive_index": 2.826, "tauc_gap_ev": 1.324, "bulk_modulus_gpa": 19.08, "shear_modulus_gpa": 10.587, "electronic_dielectric_constant": 7.419, "hse06_gap_between_levels_at_gamma_ev": 1.306, "failures": [], "structure_from_the_learned_potential": {"cubic_cell_side_angstrom": 14.261, "positions_angstrom": {"Ge": [[1.657, 1.389, 12.888], [0.406, 10.009, 7.779], [6.938, 6.105, 2.489], [0.671, 11.806, 13.048], [1.997, 6.19, 5.851], [9.86, 4.782, 6.262], [4.022, 8.264, 2.065], [7.595, 4.307, 4.106], [13.997, 5.922, 0.347], [10.3, 12.562, 14.186], [12.136, 10.814, 10.758], [11.165, 6.04, 2.105], [6.079, 3.745, 7.847], [8.716, 11.487, 1.461], [6.576, 2.068, 4.037], [7.003, 0.392, 5.924], [4.039, 3.365, 5.721], [13.78, 11.764, 9.253], [10.051, 4.494, 3.831], [12.521, 9.716, 1.546], [8.942, 9.035, 2.009]], "Se": [[4.381, 7.719, 8.818], [11.743, 12.629, 3.529], [4.363, 6.647, 12.286], [0.491, 0.855, 10.551], [10.728, 1.116, 5.681], [7.189, 12.066, 9.712], [1.715, 3.985, 5.239], [1.709, 7.981, 1.107], [13.136, 2.06, 3.414], [4.312, 1.814, 10.975], [6.457, 12.048, 1.145], [4.377, 1.038, 0.409], [13.101, 6.995, 10.121], [4.558, 5.664, 1.632], [11.01, 8.921, 3.253], [6.398, 3.803, 13.443], [14.116, 6.941, 5.143], [13.391, 10.49, 5.81], [13.639, 0.998, 13.936], [2.749, 10.394, 7.234], [10.71, 0.267, 11.098], [10.84, 4.285, 10.347], [7.487, 0.534, 12.449], [13.359, 3.9, 7.842], [3.05, 12.534, 9.867], [7.45, 1.565, 1.914], [4.282, 10.092, 13.227], [0.798, 5.163, 12.471], [10.825, 6.68, 7.309], [2.844, 4.634, 9.309], [10.365, 0.676, 0.3], [4.295, 2.026, 3.668], [3.656, 10.952, 3.627], [1.195, 13.485, 2.413], [6.691, 4.933, 9.972], [3.768, 7.535, 4.725], [1.352, 3.665, 1.562], [7.831, 9.725, 12.626], [7.496, 5.363, 6.311]], "Si": [[12.035, 5.508, 8.799], [0.423, 9.071, 4.595], [0.99, 12.82, 10.807], [9.451, 12.865, 3.311], [6.267, 11.278, 13.262], [6.328, 12.982, 11.626], [2.433, 6.631, 8.245], [1.983, 11.349, 2.085], [14.067, 13.151, 0.622], [0.628, 7.945, 9.055], [13.5, 2.734, 1.302], [13.71, 9.845, 12.264], [2.797, 11.595, 14.145], [2.635, 9.528, 5.144], [3.188, 13.798, 13.433], [2.146, 3.773, 13.626], [10.562, 12.325, 11.807], [10.058, 2.583, 7.281], [12.487, 0.666, 9.724], [0.51, 9.503, 2.318], [4.362, 4.851, 13.702], [4.195, 13.794, 11.331], [12.129, 12.079, 1.33], [4.654, 5.851, 10.135], [9.519, 0.775, 2.407], [5.623, 1.768, 12.872], [8.789, 11.01, 10.949], [10.831, 2.248, 3.686], [11.71, 2.713, 8.922]], "Te": [[7.089, 8.44, 3.763], [1.56, 8.985, 11.158], [8.879, 6.591, 0.648], [8.194, 12.362, 5.427], [7.913, 1.557, 8.199], [12.829, 13.561, 7.671], [11.714, 4.053, 0.151], [3.22, 1.357, 7.356], [12.284, 8.201, 13.66], [4.784, 13.524, 6.574], [10.241, 9.453, 9.617]]}}, "structure_relaxed_by_dft": {"cubic_cell_side_angstrom": 14.334, "positions_angstrom": {"Ge": [[1.783, 1.583, 12.689], [0.379, 10.042, 7.793], [6.978, 5.911, 2.043], [0.634, 12.001, 13.007], [2.187, 6.305, 5.954], [9.905, 4.856, 6.156], [4.081, 8.174, 2.125], [7.418, 4.499, 4.136], [14.129, 5.97, 0.579], [10.366, 12.575, 14.178], [12.196, 10.811, 10.796], [11.411, 5.938, 2.228], [6.026, 3.987, 7.916], [8.862, 11.385, 1.393], [6.655, 2.143, 4.075], [7.064, 0.405, 5.867], [4.245, 3.442, 5.638], [13.758, 11.817, 9.207], [9.917, 4.471, 3.723], [12.67, 9.807, 1.487], [9.176, 8.928, 1.934]], "Se": [[4.474, 7.741, 9.05], [11.837, 12.732, 3.466], [4.355, 6.665, 12.571], [14.208, 0.86, 10.575], [10.517, 1.109, 5.633], [7.184, 12.125, 9.854], [1.92, 4.108, 5.309], [1.701, 7.968, 1.112], [13.141, 2.096, 3.538], [4.308, 1.888, 11.372], [6.578, 11.967, 1.232], [4.8, 0.603, 0.624], [13.294, 6.869, 10.119], [4.342, 5.652, 1.881], [11.22, 8.988, 3.223], [6.356, 3.83, 13.783], [0.025, 6.969, 5.186], [13.469, 10.473, 5.787], [13.777, 1.101, 14.03], [2.752, 10.415, 7.284], [10.449, 0.101, 10.923], [10.941, 4.219, 10.293], [7.529, 0.623, 12.368], [13.384, 3.72, 7.768], [2.903, 12.946, 9.904], [7.598, 1.686, 1.932], [4.236, 10.297, 13.232], [0.865, 5.236, 12.789], [11.039, 6.658, 7.267], [2.792, 4.745, 9.527], [10.365, 0.618, 0.185], [4.342, 1.993, 3.67], [3.67, 11.147, 3.651], [1.091, 13.488, 2.443], [6.635, 4.849, 10.24], [3.912, 7.708, 4.812], [1.312, 3.702, 1.753], [7.738, 9.745, 12.716], [7.598, 5.551, 6.388]], "Si": [[12.181, 5.412, 8.754], [0.484, 9.105, 4.583], [0.773, 13.084, 10.769], [9.527, 12.862, 3.214], [6.269, 11.382, 13.382], [6.314, 13.101, 11.742], [2.542, 6.713, 8.368], [2.001, 11.414, 2.06], [14.105, 13.319, 0.553], [0.656, 7.987, 9.073], [13.58, 2.696, 1.406], [13.869, 9.948, 12.305], [2.741, 11.792, 14.161], [2.675, 9.669, 5.136], [3.109, 14.062, 13.684], [2.15, 3.701, 13.892], [10.571, 12.314, 11.786], [9.962, 2.666, 7.204], [12.219, 0.454, 9.499], [0.572, 9.55, 2.296], [4.286, 4.848, 14.004], [4.103, 13.887, 11.58], [12.219, 12.163, 1.267], [4.656, 5.867, 10.413], [9.596, 0.706, 2.327], [5.707, 1.735, 13.202], [8.782, 10.973, 11.054], [10.823, 2.235, 3.642], [11.634, 2.613, 8.791]], "Te": [[7.265, 8.186, 3.536], [1.622, 9.12, 11.114], [9.556, 6.825, 0.417], [8.164, 12.41, 5.29], [7.773, 1.78, 8.16], [12.535, 13.336, 7.496], [11.771, 3.989, 0.266], [3.722, 1.634, 7.654], [12.499, 8.275, 13.682], [4.832, 13.69, 6.618], [10.255, 9.356, 9.798]]}}, "run_times": ["melt and quench on a learned NEP in LAMMPS, and an anneal on PET-MAD-S 1.6, 6 runs (100 atoms): 1,300 to 1,355 s each on 4 vCPUs (AMD EPYC).", "r²SCAN+rVV10 relaxation in VASP, 6 runs (100 atoms): 334 to 1,159 s each on 16 vCPUs (AMD EPYC, Intel Xeon).", "r²SCAN response to a field in VASP, 3 runs (100 atoms): 1,399 to 3,438 s each on 16 vCPUs (AMD EPYC).", "r²SCAN+rVV10 force constants in VASP, 3 runs (100 atoms): 409 to 553 s each on 16 vCPUs (AMD EPYC, Intel Xeon).", "r²SCAN+rVV10 elastic constants in VASP, 6 runs (100 atoms): 565 to 1,793 s each on 16 vCPUs (AMD EPYC, Intel Xeon).", "HSE06 levels in VASP, 4 runs (100 atoms): 131 to 229 s each on 16 vCPUs (AMD EPYC, Intel Xeon).", "r²SCAN optical spectrum in VASP, 4 runs (100 atoms): 333 to 775 s each on 16 vCPUs (AMD EPYC, Intel Xeon).", "r²SCAN response to a field in VASP, with no result: 5,900 s on 16 vCPUs (AMD EPYC)."]}